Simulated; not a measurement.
{"material": "amorphous Lu₀.₈B₀.₂O₁.₅ on GaN", "family": "amorphous insulators on GaN and silicon carbide", "design": {"channel": "GaN", "host": "Lu", "guest": "B", "share": 0.2, "nitrogen": 0}, "what": "one cell of amorphous Lu₀.₈B₀.₂O₁.₅", "formula": "Lu32B8O60", "method": "Quenched from the melt with the learned potential PET-MAD, which also gave the vibrations, and relaxed with its cell in r²SCAN (our DFT code). The gap with vibrations is from one snapshot, so its difference from the gap at rest is noisy. A gap is at Γ. It passes over one filled level for every 20 anions, and up to as many empty ones that are spread over fewer than ten atoms. The optical permittivity is from r²SCAN in VASP.", "check_against_measurements": {"summary": "Barriers for holes were compared with 18 photoemission values from three groups, mostly of simple oxides on GaN. A change of insulator within one group's values was 0.63 eV off, against 1.03 eV for predicting no change, but among the metal oxides alone it was hardly better than predicting no change. Barriers for electrons failed the same check (1.6 eV off, no better than no change), and oxynitrides, the interface's own dipole and the other properties are unchecked.", "properties": {"barrier for holes": {"bar": "missed, with an error in a change of 0.63 eV, where 0.5 was allowed and predicting no change gives 1.03", "least_change_taken_as_resolved": "0.65 eV"}}, "failed": {"barrier for electrons": "an error in a change of 1.63 eV, against a bar of 0.50 and 1.60 for predicting no change"}}, "known_limit": "Against 12 measured cases on GaN and SiC, ten of this method's conduction edges were within about 0.8 eV, as often high as low. MgO's was about 3 eV too low, and that of an oxide of Al and Ti 1.5 eV too high. So a change in the barrier for electrons between insulators was no better than predicting none.", "caveats": ["By our own rule, a cell is partly crystallised if its cations' strongest Bragg peak is over half a perfect crystal's. Glassy ones have 0.15 to 0.4 of it, and some lie between.", "The hybrid's gaps of these glasses can miss those of real films by about 2 eV either way. Silica's is 9.9 eV against a measured 8.9 (Afanas'ev and Stesmans, 2000), and MgO's barriers on GaN are 2.3 eV for holes and 0.1 for electrons, against a measured 1.2 and 2.8 (Supardan and colleagues, 2019)."], "quench_ps": 14.4, "partly_crystallised": false, "density_g_cm3": 8.329, "optical_permittivity_zz": 3.443, "gap_ev": {"r2scan": 4.077, "hse06": 5.228, "dielectric_dependent_pbe0": 6.347, "dielectric_dependent_pbe0_with_vibrations": 6.101}, "cations": {"B": {"anions_around": 3.0, "median_bond_angstrom": 1.375}, "Lu": {"anions_around": 6.5, "median_bond_angstrom": 2.258}}, "largest_force_left_ev_angstrom": 0.049, "structure_from_learned_potential": {"lattice_angstrom": [[10.98, 0.0, 0.0], [0.0, 10.98, 0.0], [0.0, 0.0, 10.98]], "sites_fractional": [["B", 0.7665, 0.3365, 0.0797], ["O", 0.7366, 0.5624, 0.7862], ["O", 0.1741, 0.4156, 0.312], ["Lu", 0.9504, 0.5692, 0.019], ["Lu", 0.9903, 0.3393, 0.2945], ["Lu", 0.5707, 0.5911, 0.338], ["Lu", 0.4151, 0.3044, 0.7899], ["Lu", 0.1169, 0.3503, 0.7376], ["O", 0.2054, 0.9036, 0.5736], ["O", 0.8681, 0.2105, 0.4081], ["O", 0.9567, 0.5064, 0.2106], ["Lu", 0.341, 0.3336, 0.4063], ["O", 0.9259, 0.1237, 0.0259], ["Lu", 0.4883, 0.8154, 0.813], ["O", 0.0898, 0.0636, 0.4029], ["Lu", 0.7373, 0.3105, 0.8201], ["Lu", 0.5081, 0.114, 0.3535], ["O", 0.1285, 0.4943, 0.0327], ["B", 0.6221, 0.5445, 0.8368], ["Lu", 0.1519, 0.7606, 0.7183], ["O", 0.1987, 0.3325, 0.5571], ["O", 0.5362, 0.3116, 0.3219], ["Lu", 0.2352, 0.3268, 0.0556], ["O", 0.56, 0.6383, 0.897], ["Lu", 0.8337, 0.7511, 0.7882], ["B", 0.8219, 0.8369, 0.0149], ["O", 0.675, 0.2601, 0.0251], ["O", 0.5178, 0.7549, 0.2086], ["Lu", 0.8864, 0.2025, 0.6092], ["B", 0.5525, 0.2412, 0.6042], ["B", 0.3808, 0.6273, 0.4952], ["O", 0.7491, 0.8958, 0.0939], ["Lu", 0.6683, 0.8776, 0.287], ["O", 0.0654, 0.5455, 0.6674], ["B", 0.0354, 0.1774, 0.0438], ["Lu", 0.501, 0.3352, 0.1232], ["O", 0.3777, 0.5295, 0.4161], ["Lu", 0.1459, 0.5184, 0.4953], ["O", 0.8183, 0.4159, 0.0014], ["O", 0.746, 0.3425, 0.6082], ["Lu", 0.1066, 0.869, 0.4127], ["O", 0.3362, 0.1304, 0.4338], ["O", 0.3668, 0.4687, 0.0853], ["O", 0.8146, 0.0368, 0.5205], ["O", 0.7227, 0.5224, 0.4288], ["Lu", 0.6491, 0.0113, 0.6446], ["Lu", 0.8891, 0.6276, 0.3492], ["O", 0.5696, 0.0333, 0.1915], ["O", 0.9552, 0.4518, 0.4567], ["O", 0.2813, 0.6665, 0.5566], ["O", 0.0956, 0.6684, 0.3777], ["O", 0.2646, 0.4149, 0.8437], ["Lu", 0.3751, 0.8674, 0.1389], ["O", 0.4665, 0.3267, 0.5842], ["O", 0.8043, 0.121, 0.7651], ["Lu", 0.2052, 0.1067, 0.5802], ["Lu", 0.7082, 0.3363, 0.4122], ["O", 0.8011, 0.7133, 0.9899], ["O", 0.1421, 0.9361, 0.8425], ["O", 0.5649, 0.9443, 0.4381], ["O", 0.5729, 0.4301, 0.8382], ["O", 0.7326, 0.6976, 0.2611], ["O", 0.4299, 0.922, 0.9579], ["O", 0.6817, 0.8606, 0.7656], ["O", 0.3373, 0.2387, 0.2154], ["O", 0.7977, 0.2987, 0.1956], ["Lu", 0.9794, 0.0527, 0.8377], ["O", 0.4631, 0.9395, 0.6691], ["Lu", 0.2935, 0.0566, 0.91], ["B", 0.83, 0.0873, 0.4084], ["O", 0.922, 0.3559, 0.7552], ["Lu", 0.8628, 0.5003, 0.6256], ["O", 0.0401, 0.6925, 0.8775], ["Lu", 0.2163, 0.0903, 0.2623], ["O", 0.2136, 0.9878, 0.0913], ["O", 0.3907, 0.2283, 0.9727], ["O", 0.7966, 0.0358, 0.3013], ["Lu", 0.3939, 0.8709, 0.5052], ["O", 0.1103, 0.193, 0.9423], ["O", 0.2899, 0.9043, 0.321], ["Lu", 0.1013, 0.83, 0.0107], ["O", 0.295, 0.1609, 0.7441], ["O", 0.316, 0.7194, 0.8088], ["O", 0.6046, 0.4974, 0.1667], ["O", 0.0516, 0.1561, 0.6866], ["Lu", 0.7466, 0.0953, 0.1198], ["O", 0.9143, 0.8192, 0.4393], ["O", 0.8332, 0.6927, 0.5905], ["B", 0.9022, 0.7925, 0.5598], ["O", 0.9613, 0.8479, 0.6569], ["O", 0.5762, 0.1961, 0.7211], ["Lu", 0.6341, 0.6607, 0.0834], ["O", 0.4855, 0.6966, 0.4919], ["O", 0.6095, 0.1767, 0.5107], ["O", 0.9031, 0.8925, 0.938], ["Lu", 0.1548, 0.593, 0.2064], ["O", 0.079, 0.2183, 0.1544], ["O", 0.2579, 0.722, 0.0845], ["Lu", 0.2908, 0.5813, 0.9416], ["O", 0.0105, 0.7212, 0.1405]]}, "structure_after_r2scan": {"lattice_angstrom": [[10.987, -0.344, 0.004], [-0.344, 11.123, -0.13], [0.004, -0.13, 10.854]], "sites_fractional": [["B", 0.7637, 0.3312, 0.0809], ["O", 0.7378, 0.5681, 0.7871], ["O", 0.1737, 0.4241, 0.3055], ["Lu", 0.9466, 0.5694, 0.0183], ["Lu", 0.9871, 0.3455, 0.2881], ["Lu", 0.5798, 0.5843, 0.3467], ["Lu", 0.4156, 0.3053, 0.7888], ["Lu", 0.1205, 0.3476, 0.7358], ["O", 0.1969, 0.896, 0.5656], ["O", 0.8711, 0.2122, 0.4051], ["O", 0.9537, 0.5125, 0.2118], ["Lu", 0.3424, 0.3333, 0.4069], ["O", 0.9111, 0.1278, 0.0143], ["Lu", 0.4862, 0.8144, 0.812], ["O", 0.0891, 0.0565, 0.3943], ["Lu", 0.7389, 0.303, 0.8232], ["Lu", 0.5024, 0.1084, 0.3572], ["O", 0.1264, 0.4989, 0.0286], ["B", 0.6237, 0.5423, 0.838], ["Lu", 0.149, 0.7521, 0.7171], ["O", 0.1994, 0.3336, 0.5522], ["O", 0.5382, 0.306, 0.3221], ["Lu", 0.2299, 0.3303, 0.0524], ["O", 0.5551, 0.6338, 0.8918], ["Lu", 0.8267, 0.7547, 0.7943], ["B", 0.8197, 0.8345, 0.0235], ["O", 0.6675, 0.2544, 0.0269], ["O", 0.5145, 0.7544, 0.2068], ["Lu", 0.8854, 0.2039, 0.6076], ["B", 0.5544, 0.2393, 0.6064], ["B", 0.3929, 0.6297, 0.4983], ["O", 0.7384, 0.8915, 0.0936], ["Lu", 0.6641, 0.8767, 0.2936], ["O", 0.0818, 0.5405, 0.6711], ["B", 0.0252, 0.1764, 0.0362], ["Lu", 0.4971, 0.3357, 0.1217], ["O", 0.387, 0.5249, 0.429], ["Lu", 0.1524, 0.5174, 0.4927], ["O", 0.8193, 0.4088, 0.0013], ["O", 0.7518, 0.3424, 0.6135], ["Lu", 0.109, 0.8664, 0.3942], ["O", 0.3313, 0.1378, 0.43], ["O", 0.3719, 0.4715, 0.0829], ["O", 0.807, 0.0382, 0.5112], ["O", 0.7273, 0.5209, 0.4361], ["Lu", 0.6464, 0.0112, 0.6436], ["Lu", 0.8895, 0.6295, 0.359], ["O", 0.5569, 0.0214, 0.1914], ["O", 0.9554, 0.4508, 0.4588], ["O", 0.2924, 0.6727, 0.5531], ["O", 0.0985, 0.6683, 0.3843], ["O", 0.2688, 0.4109, 0.8468], ["Lu", 0.3879, 0.8781, 0.1388], ["O", 0.4733, 0.3233, 0.5855], ["O", 0.7989, 0.1179, 0.7609], ["Lu", 0.1985, 0.0992, 0.5743], ["Lu", 0.7125, 0.3348, 0.4143], ["O", 0.8, 0.7102, 0.0005], ["O", 0.1418, 0.9316, 0.8372], ["O", 0.5611, 0.9476, 0.4432], ["O", 0.5806, 0.4251, 0.8459], ["O", 0.7311, 0.7024, 0.2766], ["O", 0.4322, 0.9283, 0.9519], ["O", 0.6776, 0.8588, 0.7613], ["O", 0.3274, 0.2514, 0.2127], ["O", 0.7953, 0.2976, 0.1972], ["Lu", 0.9753, 0.0392, 0.8248], ["O", 0.4572, 0.9351, 0.672], ["Lu", 0.2967, 0.0542, 0.9034], ["B", 0.8285, 0.0898, 0.4006], ["O", 0.9274, 0.3557, 0.7617], ["Lu", 0.8778, 0.4994, 0.6377], ["O", 0.0246, 0.6938, 0.8709], ["Lu", 0.2125, 0.0953, 0.253], ["O", 0.2196, 0.9874, 0.0871], ["O", 0.3862, 0.2307, 0.9718], ["O", 0.7943, 0.0387, 0.2902], ["Lu", 0.3886, 0.863, 0.505], ["O", 0.1064, 0.1859, 0.9376], ["O", 0.3002, 0.9154, 0.3184], ["Lu", 0.1073, 0.8285, 0.0087], ["O", 0.2944, 0.1579, 0.7379], ["O", 0.308, 0.7177, 0.809], ["O", 0.6093, 0.4978, 0.1689], ["O", 0.0489, 0.1558, 0.6806], ["Lu", 0.7355, 0.0912, 0.1128], ["O", 0.9212, 0.8261, 0.4482], ["O", 0.8713, 0.6895, 0.6017], ["B", 0.911, 0.8065, 0.571], ["O", 0.942, 0.8795, 0.6725], ["O", 0.5734, 0.1954, 0.7242], ["Lu", 0.6258, 0.6594, 0.085], ["O", 0.4981, 0.7028, 0.4926], ["O", 0.6109, 0.1763, 0.5121], ["O", 0.9062, 0.8907, 0.9503], ["Lu", 0.1542, 0.599, 0.2063], ["O", 0.0706, 0.2173, 0.1505], ["O", 0.2615, 0.7252, 0.082], ["Lu", 0.2982, 0.5811, 0.9442], ["O", 0.0172, 0.7274, 0.1474]]}, "run_times": ["r²SCAN and HSE06 on the channel's crystal in our DFT code (4 atoms): 11 s on 16 vCPUs (Intel Xeon).", "melt, quench and vibrations of the glass with PET-MAD, 6 runs (100 atoms): 1,889 to 2,321 s each on 4 vCPUs (AMD EPYC).", "r²SCAN relaxation of the glass in our DFT code, 6 runs (100 atoms): 210 to 1,220 s each on 16 vCPUs (AMD EPYC, Intel Xeon).", "levels of the glass in our DFT code, once with HSE06 and twice with dielectric-dependent PBE0, 6 runs (100 atoms): 489 to 1,561 s each on 16 vCPUs (Intel Xeon).", "melt and quench of the insulator on the channel with PET-MAD, 10 runs (287 atoms): 916 to 2,690 s each on 16 vCPUs (AMD EPYC, Intel Xeon).", "r²SCAN relaxation of the stack in our DFT code, 10 runs (377 atoms): 403 to 1,045 s each on 16 vCPUs (Intel Xeon)."]}